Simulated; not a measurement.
{"formula": "MnGaTaO6", "space_group": "P4_2nm", "property": "magnetic ground state among collinear orders", "method": {"name": "r²SCAN+U (U = 1.7 eV on Mn)", "program": "dft", "known_error": "On oxides and halides with a U in our tests, it told rightly whether a magnet has a net moment or is an antiferromagnet in 158 of 184, missed measured ordered moments by 0.3 μB on average, and gave an order to 10 of 11 that really have none. Its competing phases and elements may have used one too. Put on one zero, their energies agreed within 0.13 meV per atom in nine of ten, but about one magnetic run in fifty ended in another state."}, "notes": ["The moments are spins alone, and a site's is that within a sphere whose radius is about 0.4 of its atom's shortest bond.", "The values with spin–orbit coupling rest on a further run, with no atom moved and the spins started along c. All the others leave it out.", "In our tests on oxides, the gap in r²SCAN with a U missed measured ones by 0.5 eV on average, and was about as often too wide as too narrow."], "caution": "Some of these results are doubtful; see the notes after them.", "structure": {"cell": {"a": 4.565, "c": 8.905}, "sites": [["Mn", "2a", 0, 0, 0], ["Ga", "2a", 0, 0, 0.3319], ["Ta", "2a", 0, 0, 0.6653], ["O", "4c", 0.1912, 0.1912, 0.1617], ["O", "4c", 0.1933, 0.1933, 0.8374], ["O", "4c", 0.2044, 0.2044, 0.5012]], "relaxed_in": "r²SCAN+U (U = 1.7 eV on Mn)", "starting_structure": "a calculated one from the Alexandria database"}, "values": {"magnetic_order": "antiferromagnetic", "kind_of_order_is_decided_in_this_method": true, "net_moment_μB_per_formula_unit": 0.0, "site_moments_μB": {"Mn": [2.62, -2.62]}, "with_spin_orbit": {"sizes_of_spin_moments_μB": {"Mn": 2.61}}, "without_it_on_the_same_k_points": {"sizes_of_spin_moments_μB": {"Mn": 2.61}}, "list_of_orders": [{"order": "the ground state's order (spins opposed in all of the Mn–Mn pairs at 4.56 Å and half at 5.50 Å)", "energy_meV_per_magnetic_atom": -1.5}, {"order": "parallel spins", "energy_meV_per_magnetic_atom": 0}, {"order": "spins opposed in half of the Mn–Mn pairs at 4.56 Å and half at 5.50 Å", "energy_meV_per_magnetic_atom": 0.8}, {"order": "spins opposed in none of the Mn–Mn pairs at 4.56 Å and half at 5.50 Å", "energy_meV_per_magnetic_atom": 2.6}]}, "ground_state": {"method": "r²SCAN+U", "program": "dft", "energy_above_hull_meV_per_atom": 26}, "notes_on_the_results": {"notes": ["By their coarse meshes of k-points, the list's energies can be several meV off.", "Spins are opposed in all of the Mn–Mn pairs at 4.56 Å and in half at 5.50 Å. The spins form (111) layers 1.5 Å apart, two up and two down.", "This is the lowest state found from eight collinear starts. The list's distances and energies, per Mn, are from rougher runs with fewer k-points, on the structure relaxed from parallel spins. With the full k-points, and relaxed only where that promised a gain, this state lies 1.5 meV per Mn below parallel spins. Relaxing this order promised next to no gain, so its structure is the one to which the parallel start relaxed. The list leaves out further states, from +5.2 up."]}}